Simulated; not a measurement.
{"series": "Capture at the levels of Se_As–v_As in zinc-blende GaAs", "what_changes": "the charge", "about": "These values are gathered from the members' own records, and the series may have further members that aren't given here. A pair of members is compared in the methods that have both. The methods disagree on it if two put it in opposite orders, each by more than any stated margin, and it's otherwise too close to tell if one is within that margin. Signs are counted likewise. A percentage is null where the mean size is within the margin. Agreement between methods doesn't show that they're right.", "quantities": [{"quantity": "the level above the valence band, in eV", "methods_and_checks": ["DFT, in supercells of 120 to 224 sites, with the screened hybrid HSE06, r²SCAN with 1/ε∞ of exact exchange (DD-r²SCAN), the middle-range hybrid HISS and plain r²SCAN. Each has its own band edges and its own curves, along the line between the two charges' minima. A small v is a vacancy. HSE06's levels passed their lab check, missing 55 measured ones, mostly in Si, Ge and GaN, by 0.13 eV on average (10% of the gap), while HISS's and r²SCAN's failed it. HSE06's differences within a host missed by 0.14 eV, nearly their own mean size, its only three in oxides were about 0.4 eV too shallow, and no gate oxide or silicon nitride was checked."], "members": [{"member": "(+2/+1)", "note": "+1 is never the stable charge. Its own record has further notes.", "HSE06": 0.59, "r²SCAN": 0.32}, {"member": "(+1/0)", "note": "+1 is never the stable charge. Its own record has further notes.", "HSE06": 0.36, "DD-r²SCAN": 0.4, "HISS": 0.62, "r²SCAN": 0.19}]}, {"quantity": "the mean of the two charges' relaxation energies, in eV", "methods_and_checks": ["DFT, in supercells of 120 to 224 sites, with the screened hybrid HSE06, r²SCAN with 1/ε∞ of exact exchange (DD-r²SCAN), the middle-range hybrid HISS and plain r²SCAN. Each has its own band edges and its own curves, along the line between the two charges' minima. A small v is a vacancy. These missed their lab check: 20 in HSE06, mostly in GaN, were too large by 0.17 eV on average (53% of their mean), as an offset and not a factor, though changes within a host were good to 28%."], "members": [{"member": "(+2/+1)", "note": "+1 is never the stable charge. Its own record has further notes."}, {"member": "(+1/0)", "note": "+1 is never the stable charge. Its own record has further notes. HSE06's, DD-r²SCAN's, HISS's and r²SCAN's rest on an extended curve."}]}, {"quantity": "the classical barrier to capturing a hole, in eV, where the level is in the gap and the curves give one under 2.5", "methods_and_checks": ["DFT, in supercells of 120 to 224 sites, with the screened hybrid HSE06, r²SCAN with 1/ε∞ of exact exchange (DD-r²SCAN), the middle-range hybrid HISS and plain r²SCAN. Each has its own band edges and its own curves, along the line between the two charges' minima. A small v is a vacancy. These missed their lab check: half of 16 in HSE06 were 0.12 to 2.3 eV where the measured activation energy is under 0.09, so a high one doesn't show that the real capture is slow."], "members": [{"member": "(+2/+1)", "note": "+1 is never the stable charge. Its own record has further notes.", "HSE06": 0.0, "DD-r²SCAN": 0.0, "r²SCAN": 0.04}, {"member": "(+1/0)", "note": "+1 is never the stable charge. Its own record has further notes. DD-r²SCAN's and HISS's rest on an extended curve.", "HSE06": 0.02, "DD-r²SCAN": 0.01, "HISS": 0.0, "r²SCAN": 0.06}], "agreement": {"margin": 0.03, "all methods": {"on_each_member's_sign": {"agree": 0, "disagree": 0}, "on_each_pair's_order": {"agree": 0, "disagree": 0}}, "DD-r²SCAN against HSE06": {"on_each_member's_sign": {"agree": 0, "disagree": 0}, "on_each_pair's_order": {"agree": 0, "disagree": 0}, "mean_difference": -0.005, "mean_absolute_difference_as_percent_of_the_mean_size": null, "mean_absolute_difference_in_changes_between_members_as_percent_of_their_mean_size": null}, "r²SCAN against HSE06": {"on_each_member's_sign": {"agree": 0, "disagree": 0}, "on_each_pair's_order": {"agree": 0, "disagree": 0}, "mean_difference": 0.04, "mean_absolute_difference_as_percent_of_the_mean_size": null, "mean_absolute_difference_in_changes_between_members_as_percent_of_their_mean_size": null}}}]}